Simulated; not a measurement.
{"reaction": "[Pt(OH)₄(H₂O)₂] + C₅H₈O₂ ⇌ [Pt(C₅H₇O₂)(OH)₃(H₂O)₂] + H₂O", "what": "Exchange of hydroxide, oxide or water for C₅H₈O₂, to give Pt(IV) with 1 × acetylacetonate, at a net charge of 0", "ligand": {"name": "acetylacetonate", "as_a_neutral_molecule": "C₅H₈O₂", "SMILES_without_its_movable_protons,_and_with_its_donors_numbered": "CC(=[O:1])[CH-:3]C(C)=[O:2]"}, "about": "An equilibrium in water at 25 °C and infinite dilution, of the sort that decides what wet etches, cleans and polishes dissolve and keep in solution. A complex here has one central atom, and is given in its lowest form found, with whatever number of bound waters that has. Ions and ligands are crossed to fill series, so many of these species would really precipitate, polymerise or react further, or form too slowly to be seen, and none of that is considered.", "series": ["Exchange of hydroxide, oxide or water for C₅H₈O₂, to give M(IV) with 1 × acetylacetonate, at a net charge of 0", "Exchange of hydroxide, oxide or water for L, with a charge of 0, to give Pt(IV) with 1 × L, at a net charge of 0", "Exchange of hydroxide, oxide or water for C₅H₈O₂, to give Pt(IV) with n × acetylacetonate, at a net charge of 0", "Exchange of hydroxide, oxide or water for C₅H₈O₂, to give Pt(IV) with 1 × acetylacetonate, at a net charge of q"], "method": {"solvent": "There are two models of the water, both inside a continuum. The fuller one gives each solute 12 explicit outer waters, beyond any that are bound to its centre. The other has no outer waters. The continuum has no hydrogen bonds, and hydrates small or highly charged ions too weakly, so without outer waters a reaction that neutralises charge is often too favourable by many powers of ten.", "structures": "The learned potential OrbMol-v2, with a cheap continuum and corrections from DFT, searched the number of bound waters, the donors, the protons' places, the shape and the conformation. The lowest forms were then relaxed in B3LYP-D4 by PySCF, in C-PCM water with SMD's radii, with def2-SVP on H to F, def2-TZVP on heavier atoms (less the main groups' f functions), and diffuse functions on N, chalcogens and halogens. They were ranked by their free energy in ωB97M-V, the main method, less 8 kJ/mol for each bound water, which is our estimate of its gain from outer waters. The lowest was given outer waters, as were any close second and any likely form with one or two more bound waters, which may last only among outer ones. The lowest of those was then taken, by that method and the potential's vibrations, or by DFT's own where those were in doubt. It's used in every method. The model with no outer waters uses the form from which that cluster was begun, which needn't be its own lowest. Except under its clusters, a species is described below as it is with no outer waters.", "outer_waters": "The learned potential searched about 250 arrangements of the outer waters on that form, and B3LYP-D4 relaxed the whole of the likeliest cluster in which the solute keeps its protons and ligands. Its vibrations are from one-sided differences of DFT's forces, less the potential's estimate of their anharmonic error. A solute X has the chemical potential of X(H₂O)₁₂, less that of (H₂O)₁₂ at a twelfth of the liquid's concentration. One minimum so stands for the liquid's many arrangements. Bound waters may come off as it relaxes, which leaves more than 12 outer ones, and those further ones are subtracted at water's own chemical potential. The solute's conformation isn't searched again among the waters, so it may keep an inner hydrogen bond that they would really open. A free ligand, or an ion with only water's ligands, usually has the mean of two or three independent searches. Any CCSD(T) value with outer waters is ωB97M-V's, plus what CCSD(T) changes in the reaction without them, in which each proton is for this counted as H₃O⁺ less H₂O. There is none if a species has another form among the waters.", "free_energies": "All methods share the terms for nuclear motion: a rigid rotor with B3LYP-D4's unscaled harmonic vibrations, from differences of its forces, with Grimme's free-rotor entropy for modes under about 100 cm⁻¹. Small imaginary wavenumbers, which waters' nearly free turns often give, count as real. The terms include the spin's multiplicity and the symmetry number, which for a complex and its clusters is that of its donors on the nearest ideal polyhedron, halved if it's chiral and its ligand isn't. A linear complex has the whole molecule's, if that is larger. Other forms, conformers and orbital degeneracy aren't counted. Solutes are at 1 mol/L, and water is the pure liquid.", "open_forms": "Where one of the free ligand's lowest forms was closed by a hydrogen bond from an acidic OH, its open conformers were searched too, and the lowest was also given outer waters, unless it lay far higher.", "energies": "Final energies are single points by PySCF, in the def2-TZVPD basis with density fitting, in SMD's continuum of water at 25 °C, with SMD18's radii for Br and I and at least 2 Å for each metal. Elements past Kr have def2's scalar-relativistic core potentials, and there is no other relativity, no spin–orbit coupling and no counterpoise correction. The second continuum is C-PCM, with 1.2 times the van der Waals radii (1.32 Å for H, and at least 2.4 Å for metals) and no surface tensions. The values in a vacuum are on the same structures. There most ions with two or more negative charges don't bind their last electrons, which only the basis holds in. CCSD(T) is a composite estimate of its basis limit in a vacuum, with ωB97M-V's solvation energy added: Hartree–Fock in quadruple zeta, MP2's correlation extrapolated from triple and quadruple zeta (both by PySCF), and Psi4's DLPNO-CCSD(T) less its local MP2 in triple zeta, with its normal cut-offs, but for a tight one on pairs and looser ones on triples. The bases are jun-cc-pV(n+d)Z for H, B to F and Al to Cl, cc-pwCVnZ for the d block, and aug-cc-pwCVnZ less its highest diffuse shell for the heavier p block, with core potentials from Cu on. The d block's outer cores and the heavier p block's d shells are correlated, and other cores are frozen. On 14 small reactions of ours, the local approximation was 0.014 eV (0.6% of their mean size) from canonical CCSD(T) on average, and at most 0.04 eV (3%), and bound every complex a little too weakly.", "water": "With outer waters, a water molecule's chemical potential is the step from (H₂O)₁₂ to (H₂O)₁₃, by the means of about 16 searches of each. Without them, it's that of one molecule in the continuum, at 55.34 mol/L.", "properties": "Charges, spins and Wiberg's bond orders are of ωB97M-V's orbitals in SMD, in intrinsic atomic orbitals that are built on the free atoms' Hartree–Fock orbitals. The frontier levels are that calculation's too, where the lowest empty one is often a diffuse state, and the dipole is about the centre of mass.", "tests": "Of 464 species that were searched again with twice the starts, 13 came out over 14 kJ/mol lower with outer waters, which is 2.5 powers of ten in a constant, and 13 as much higher. The largest fall was 25 kJ/mol. Of 925 searches of outer waters on ions that had several, 1 ended over 25 kJ/mol above their middle one, or the lower of two. Such a stray is left out, but wouldn't be noticed in a complex with a ligand, which nearly always has only one. In 189 reactions with no outer waters, ωB97M-V/def2-QZVPPD was 2.9 kJ/mol from the main method on average (4.2% of their free energies' mean size). In 189 reactions with no outer waters, ωB97M-V by Psi4 was 0.9 kJ/mol from the main method on average (1.3% of their free energies' mean size).", "runs": "The runs below include those on rival forms, whose warnings needn't apply to the forms that are used."}, "results": [{"model": "with 12 outer waters", "equation": "[Pt(OH)₄(H₂O)₂] + C₅H₈O₂ ⇌ [Pt(C₅H₇O₂)(OH)₃(H₂O)₂] + H₂O", "known_error": "We found too few measured constants of this sort to check it. As a rough guide, this is the check of our binding constants. Against 553 binding constants that were measured, or follow from measured constants, ωB97M-V's values with 12 outer waters were 2.5 powers of ten off on average (50% of their mean size), with a mean error of +1.8.", "scatter": "Independent searches of one solute's outer waters scatter by about 6 kJ/mol, which here is a standard deviation of about 1.3 in the value.", "log₁₀ K of exchange": {"ωB97M-V": 8.8, "PBE0-D3(BJ)": 8.8, "r²SCAN-D4": 7.5, "CCSD(T)": 9.5}, "agreement": "The 4 methods agree in sign, and span 2.0, or 23% of ωB97M-V's value. They share the structures and the model of the water, whose errors aren't in that spread."}, {"model": "with no outer waters", "equation": "[Pt(OH)₄(H₂O)₂] + C₅H₈O₂ ⇌ [Pt(C₅H₇O₂)(OH)₃(H₂O)₂] + H₂O", "known_error": "We found too few measured constants of this sort to check it. As a rough guide, this is the check of our binding constants. Against 553 binding constants that were measured, or follow from measured constants, ωB97M-V's values with no outer waters were 9.3 powers of ten off on average (185% of their mean size), with a mean error of +9.3.", "log₁₀ K of exchange": {"ωB97M-V": 8.4, "PBE0-D3(BJ)": 8.5, "r²SCAN-D4": 7.8, "LC-ωPBE-D3(BJ)": 8.0, "CCSD(T)": 9.2}, "agreement": "The 5 methods agree in sign, and span 1.4, or 17% of ωB97M-V's value. They share the structures and the model of the water, whose errors aren't in that spread.", "in_another_continuum": {"ωB97M-V in C-PCM": 8.3}}], "free_energy's_parts_kJ_per_mol": {"ωB97M-V energy in a vacuum": -82.0, "ωB97M-V SMD solvation": 9.6, "B3LYP-D4 nuclear motion, with spin and symmetry": 24.3, "total with no outer waters": -48.1, "ωB97M-V change to the model with outer waters": -1.9, "total with 12 outer waters": -50.0}, "species": [{"species": "[Pt(OH)₄(H₂O)₂]", "spin": "singlet", "spins_tried": ["singlet"], "coordination_number": 6, "shape": "octahedral", "opposite_each_other": ["H₂O and OH", "H₂O and OH", "OH and OH"], "bonds_to_the_centre": [{"donor": "OH", "B3LYP-D4_lengths_Å": [1.96, 1.961, 2.013, 2.013], "ωB97M-V_bond_orders": [0.61, 0.61, 0.46, 0.46]}, {"donor": "H₂O", "B3LYP-D4_lengths_Å": [2.11, 2.11], "ωB97M-V_bond_orders": [0.27, 0.27]}], "ωB97M-V_charges_e": {"Pt": 1.73, "H₂O, on average": 0.2, "OH, on average": -0.53}, "most_positive_proton": {"on": "O", "ωB97M-V_charge_e": 0.446, "B3LYP-D4_bond_length_Å": 0.976}, "ωB97M-V_levels_eV": {"highest filled": -9.927, "lowest empty": 0.267}, "ωB97M-V_dipole_D": 5.08, "ωB97M-V_SMD_solvation_energy_kJ_per_mol": -150.3, "CCSD_T1_diagnostic": 0.0178, "B3LYP-D4_zero_point_energy_kJ_per_mol": 275.7, "symmetry_number": 2, "searched": {"relaxations by the learned potential": 264, "constitutions ranked by DFT": 6, "forms that DFT began to relax": 5}, "its_clusters_with_outer_waters": [{"hydrogen_bonds_given_to_the_outer_waters": 7, "hydrogen_bonds_taken_from_them": 9, "ωB97M-V_charge_on_them_e": -0.14, "B3LYP-D4_bonds_to_the_centre_Å": {"OH": [1.979, 1.993, 2.022, 2.022], "H₂O": [2.074, 2.089]}, "ωB97M-V_chemical_potential_less_that_with_no_outer_waters_kJ_per_mol": -37.2}, {"hydrogen_bonds_given_to_the_outer_waters": 7, "hydrogen_bonds_taken_from_them": 8, "ωB97M-V_charge_on_them_e": -0.11, "B3LYP-D4_bonds_to_the_centre_Å": {"OH": [1.987, 1.99, 2.021, 2.023], "H₂O": [2.07, 2.08]}, "ωB97M-V_chemical_potential_less_that_with_no_outer_waters_kJ_per_mol": -41.6}, {"hydrogen_bonds_given_to_the_outer_waters": 5, "hydrogen_bonds_taken_from_them": 8, "ωB97M-V_charge_on_them_e": -0.11, "B3LYP-D4_bonds_to_the_centre_Å": {"OH": [1.981, 1.986, 2.012, 2.028], "H₂O": [2.068, 2.076]}, "ωB97M-V_chemical_potential_less_that_with_no_outer_waters_kJ_per_mol": -37.9}]}, {"species": "C₅H₈O₂", "spin": "singlet", "the_ligands'_movable_protons_are_on": {"C": 1}, "ωB97M-V_most_negative_donor's_charge_e": -0.54, "ωB97M-V_levels_eV": {"highest filled": -9.901, "lowest empty": 1.082}, "ωB97M-V_dipole_D": 7.4, "ωB97M-V_SMD_solvation_energy_kJ_per_mol": -44.2, "CCSD_T1_diagnostic": 0.0145, "B3LYP-D4_zero_point_energy_kJ_per_mol": 316.0, "symmetry_number": 1, "searched": {"relaxations by the learned potential": 352, "constitutions ranked by DFT": 4, "forms that DFT began to relax": 10}, "other_forms": [{"form": "C₅H₈O₂", "spin": "singlet", "the_ligands'_movable_protons_are_on": {"carbonyl O": 1}, "conformation": "closed by a hydrogen bond from an acidic OH to another of its oxygens", "free_energy_above_it_with_no_outer_waters_kJ_per_mol": {"ωB97M-V": 3.9, "PBE0-D3(BJ)": -8.3, "r²SCAN-D4": -13.5, "LC-ωPBE-D3(BJ)": 9.0}}], "forms_compared_with_outer_waters": {"about": "Each is from its own search, and as DFT left it. Their free energies are by ωB97M-V and the learned potential's vibrations, and are unsure by about 10 kJ/mol. ", "forms": [{"form": "C₅H₈O₂", "spin": "singlet", "the_ligands'_movable_protons_are_on": {"C": 1}, "free_energy_kJ_per_mol": 0}, {"form": "C₅H₈O₂", "spin": "singlet", "the_ligands'_movable_protons_are_on": {"carbonyl O": 1}, "conformation": "closed by a hydrogen bond from an acidic OH to another of its oxygens", "free_energy_kJ_per_mol": 12}]}, "its_clusters_with_outer_waters": [{"hydrogen_bonds_given_to_the_outer_waters": 0, "hydrogen_bonds_taken_from_them": 3, "ωB97M-V_charge_on_them_e": -0.15, "ωB97M-V_chemical_potential_less_that_with_no_outer_waters_kJ_per_mol": 18.3}, {"hydrogen_bonds_given_to_the_outer_waters": 0, "hydrogen_bonds_taken_from_them": 4, "ωB97M-V_charge_on_them_e": -0.21, "ωB97M-V_chemical_potential_less_that_with_no_outer_waters_kJ_per_mol": 12.7}, {"hydrogen_bonds_given_to_the_outer_waters": 0, "hydrogen_bonds_taken_from_them": 4, "ωB97M-V_charge_on_them_e": -0.19, "ωB97M-V_chemical_potential_less_that_with_no_outer_waters_kJ_per_mol": 14.8}]}, {"species": "[Pt(C₅H₇O₂)(OH)₃(H₂O)₂]", "spin": "singlet", "spins_tried": ["singlet"], "coordination_number": 6, "shape": "octahedral", "opposite_each_other": ["C of C₅H₇O₂ and H₂O", "H₂O and OH", "OH and OH"], "bonds_to_the_centre": [{"donor": "C of C₅H₇O₂", "B3LYP-D4_lengths_Å": [2.072], "ωB97M-V_bond_orders": [0.68]}, {"donor": "OH", "B3LYP-D4_lengths_Å": [1.967, 2.013, 2.019], "ωB97M-V_bond_orders": [0.59, 0.47, 0.45]}, {"donor": "H₂O", "B3LYP-D4_lengths_Å": [2.114, 2.233], "ωB97M-V_bond_orders": [0.26, 0.16]}], "ωB97M-V_charges_e": {"Pt": 1.56, "C₅H₇O₂": -0.24, "OH, on average": -0.56, "H₂O, on average": 0.18}, "most_positive_proton": {"on": "O", "ωB97M-V_charge_e": 0.449, "B3LYP-D4_bond_length_Å": 0.974}, "ωB97M-V_levels_eV": {"highest filled": -9.536, "lowest empty": -0.232}, "ωB97M-V_dipole_D": 4.47, "ωB97M-V_SMD_solvation_energy_kJ_per_mol": -154.1, "CCSD_T1_diagnostic": 0.0169, "B3LYP-D4_zero_point_energy_kJ_per_mol": 533.9, "symmetry_number": 1, "searched": {"relaxations by the learned potential": 220, "constitutions ranked by DFT": 14, "forms that DFT began to relax": 10}, "other_forms": [{"form": "[Pt(C₅H₇O₂)(OH)₃(H₂O)]", "spin": "singlet", "shape": "octahedral", "donors": {"carbonyl O of C₅H₇O₂": 2, "OH": 3, "H₂O": 1}, "free_energy_above_it_with_no_outer_waters_kJ_per_mol": {"ωB97M-V": -10.5, "PBE0-D3(BJ)": -25.0, "r²SCAN-D4": -36.2, "LC-ωPBE-D3(BJ)": -10.9}}], "B3LYP-D4_harmonic_wavenumbers_cm⁻¹": "45 59 66 81 104 116 126 138 142 153 160 166 170 174 191 211 225 229 236 263 292 301 310 368 411 503 508 529 534 558 571 578 604 636 638 663 726 805 815 924 948 968 990 1021 1026 1047 1069 1157 1196 1232 1330 1360 1368 1403 1404 1413 1427 1575 1583 1706 1734 3032 3045 3112 3131 3135 3163 3172 3676 3699 3716 3746 3775 3784 3792", "B3LYP-D4_atoms_Å": "Pt 0.000 0.000 0.000; C 2.892 2.776 0.783; C 2.618 1.401 0.252; O 3.313 0.437 0.555; C 1.454 1.290 -0.718; C 1.835 0.902 -2.139; C 2.814 -0.207 -2.386; O 1.332 1.529 -3.064; H 3.730 2.767 1.491; H 3.117 3.445 -0.066; H 1.983 3.173 1.262; H 0.933 2.252 -0.778; H 3.823 0.148 -2.116; H 2.803 -0.487 -3.447; H 2.598 -1.075 -1.750; O 1.252 -1.509 0.456; O -0.334 -0.853 -1.905; O -1.425 1.357 -0.450; O 0.232 0.793 1.785; O -1.626 -1.325 0.766; H 2.148 -1.128 0.494; H -1.135 -0.482 -2.318; H -0.479 -1.814 -1.841; H -1.258 2.155 0.074; H 0.851 0.203 2.247; H -1.415 -1.639 1.662; H -2.438 -0.797 0.866", "forms_compared_with_outer_waters": {"about": "Each is from its own search, and as DFT left it. Their free energies are by ωB97M-V and the learned potential's vibrations, and are unsure by about 10 kJ/mol. ", "forms": [{"form": "[Pt(C₅H₇O₂)(OH)₃(H₂O)₂]", "spin": "singlet", "shape": "octahedral", "donors": {"C of C₅H₇O₂": 1, "OH": 3, "H₂O": 2}, "free_energy_kJ_per_mol": 0}, {"form": "[Pt(C₅H₇O₂)(OH)₃(H₂O)]", "spin": "singlet", "shape": "octahedral", "donors": {"carbonyl O of C₅H₇O₂": 2, "OH": 3, "H₂O": 1}, "free_energy_kJ_per_mol": 1}]}, "its_clusters_with_outer_waters": [{"hydrogen_bonds_given_to_the_outer_waters": 5, "hydrogen_bonds_taken_from_them": 7, "ωB97M-V_charge_on_them_e": -0.11, "B3LYP-D4_bonds_to_the_centre_Å": {"C of C₅H₇O₂": [2.078], "OH": [1.986, 2.018, 2.024], "H₂O": [2.074, 2.222]}, "ωB97M-V_chemical_potential_less_that_with_no_outer_waters_kJ_per_mol": -34.5}], "the_first_cluster's_B3LYP-D4_atoms_Å": "Pt 0.000 0.000 0.000; C 3.119 2.582 0.206; C 2.721 1.170 -0.096; O 3.350 0.208 0.334; C 1.516 1.005 -1.006; C 1.798 0.331 -2.336; C 2.648 -0.900 -2.413; O 1.329 0.837 -3.351; H 3.963 2.614 0.907; H 3.391 3.081 -0.740; H 2.254 3.129 0.611; H 1.083 1.986 -1.228; H 3.695 -0.617 -2.215; H 2.575 -1.340 -3.415; H 2.360 -1.628 -1.645; O 1.181 -1.539 0.576; O -0.535 -1.042 -1.711; O -1.285 1.479 -0.482; O 0.505 0.980 1.653; O -1.631 -1.027 1.107; H 2.101 -1.214 0.552; H -1.145 -0.573 -2.374; H -1.020 -1.882 -1.443; H -0.916 2.350 -0.217; H 0.989 0.343 2.202; H -1.215 -1.433 1.914; H -2.283 -0.340 1.404; O -1.284 1.231 -5.719; H -0.598 0.774 -6.229; H -0.808 1.964 -5.249; O -2.200 -0.126 -3.491; H -1.827 0.293 -4.304; H -2.751 0.579 -3.079; O -5.324 1.868 -0.151; H -4.638 1.684 0.534; H -5.679 2.741 0.075; O 0.762 -4.040 -0.252; H 0.983 -3.115 0.049; H 0.929 -4.606 0.517; O -3.313 1.963 -2.104; H -2.551 1.749 -1.496; H -4.103 1.960 -1.516; O 0.009 -2.160 2.906; H -0.098 -3.120 2.984; H 0.609 -2.023 2.123; O -1.769 -3.182 -0.782; H -1.999 -2.664 0.013; H -0.930 -3.648 -0.537; O -0.559 4.024 0.513; H -1.252 4.650 0.254; H -0.820 3.714 1.411; O -3.154 1.193 1.407; H -2.518 1.382 0.659; H -2.769 1.711 2.142; O -0.007 3.120 -4.204; H -0.712 3.526 -3.646; H 0.427 2.431 -3.660; O -1.206 2.636 2.834; H -0.557 1.961 2.486; H -0.901 2.869 3.723; O -2.128 4.295 -2.868; H -2.651 3.508 -2.571; H -1.883 4.754 -2.050"}], "run_times": ["a search by a learned potential (OrbMol-v2, with a cheap continuum), with single points by B3LYP-D4 in C-PCM water in PySCF, 3 runs (3 to 15 atoms): 18 to 187 s each on 8 vCPUs (AMD EPYC).", "relaxation of the likeliest forms by B3LYP-D4 in C-PCM water, in PySCF, 2 runs (15 to 27 atoms): 292 to 1,178 s each on 8 vCPUs (AMD EPYC).", "a search by a learned potential (OrbMol-v2, with a cheap continuum), with single points and forces by B3LYP-D4 in C-PCM water in PySCF, 2 runs (15 atoms): 138 to 188 s each on 8 vCPUs (AMD EPYC).", "relaxation of the likeliest forms by B3LYP-D4 in C-PCM water, in PySCF, 3 runs (3 to 15 atoms): 17 to 230 s each on 4 vCPUs (AMD EPYC).", "vibrations by B3LYP-D4 in C-PCM water, in PySCF, 3 runs (3 to 15 atoms): 5 to 261 s each on 4 vCPUs (AMD EPYC).", "def2-TZVPD single points in PySCF, in four functionals in SMD water, and in ωB97M-V also in C-PCM and a vacuum, 14 runs (3 to 24 atoms): 11 to 1,559 s each on 4 vCPUs (AMD EPYC, Intel Xeon).", "vibrations by B3LYP-D4 in C-PCM water, in PySCF, 3 runs (15 to 27 atoms): 176 to 1,376 s each on 16 vCPUs (AMD EPYC).", "a search of outer waters by a learned potential (OrbMol-v2, with a cheap continuum), 11 runs (51 to 63 atoms): 462 to 1,555 s each on 32 vCPUs (AMD EPYC, Intel Xeon).", "relaxation with outer waters by B3LYP-D4 in C-PCM water, in PySCF, 10 runs (51 to 60 atoms): 490 to 2,541 s each on 16 vCPUs (AMD EPYC, Intel Xeon).", "vibrations with outer waters by B3LYP-D4 in C-PCM water, in PySCF, 15 runs (51 to 63 atoms): 1,155 to 7,425 s each on 32 vCPUs (AMD EPYC, Intel Xeon).", "def2-TZVPD single points in PySCF, in three functionals in SMD water, 9 runs (51 atoms): 824 to 1,348 s each on 16 vCPUs (AMD EPYC).", "a search by a learned potential (OrbMol-v2, with a cheap continuum), with single points and forces by B3LYP-D4 in C-PCM water in PySCF (27 atoms): 495 s on 16 vCPUs (AMD EPYC).", "def2-TZVPD single points in PySCF, in four functionals in SMD water, and in ωB97M-V also in C-PCM and a vacuum (27 atoms): 582 s on 8 vCPUs (AMD EPYC).", "def2-TZVPD single points in PySCF, in three functionals in SMD water, 2 runs (60 to 63 atoms): 1,660 to 2,256 s each on 32 vCPUs (AMD EPYC).", "relaxation with outer waters by B3LYP-D4 in C-PCM water, in PySCF (63 atoms): 1,782 s on 32 vCPUs (AMD EPYC)."]}